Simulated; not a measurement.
{"formula": "LiInNpCl6", "space_group": "P-31c", "property": "magnetic ground state among collinear orders", "method": {"name": "r²SCAN+U (U = 1 eV on Np)", "program": "dft", "known_error": "Our tests don't give its error for the magnetic order of a compound of Np or Pu, and it can choose the wrong order, or give one to a crystal that really has none."}, "notes": ["The moments are spins alone, and a site's is that within a sphere whose radius is about 0.4 of its atom's shortest bond.", "The values with spin–orbit coupling rest on a further run, with no atom moved and the spins started along c. All the others leave it out. A small change in an actinide's spin doesn't show that the coupling matters little.", "The moments on neptunium are the spins alone, without the orbital moment, which opposes the spin and is usually as large or larger. The real moments on neptunium, and their order, may be quite different, or they may vanish."], "caution": "Some of these results are doubtful; see the notes after them.", "structure": {"cell": {"a": 6.731, "c": 13.913}, "sites": [["Li", "2c", "1/3", "2/3", 0.25], ["In", "2b", 0, 0, 0], ["Np", "2d", "2/3", "1/3", 0.25], ["Cl", "12i", -0.0028, 0.3632, 0.6434]], "relaxed_in": "r²SCAN+U (U = 1 eV on Np)", "starting_structure": "a calculated one from the Alexandria database"}, "values": {"magnetic_order": "ferromagnetic", "kind_of_order_is_decided_in_this_method": false, "net_moment_μB_per_formula_unit": 3.0, "magnetisation_T": 0.13, "site_moments_μB": {"Np": 2.89}, "with_spin_orbit": {"sizes_of_spin_moments_μB": {"Np": 2.74}, "net_spin_moment_μB_per_formula_unit": 2.87}, "without_it_on_the_same_k_points": {"sizes_of_spin_moments_μB": {"Np": 2.89}, "net_spin_moment_μB_per_formula_unit": 3.0}, "list_of_orders": [{"order": "spins opposed in none of the Np–Np pairs at 6.73 Å and all at 7.97 Å", "energy_meV_per_magnetic_atom": -0.1}, {"order": "spins opposed in none of the Np–Np pairs at 6.73 Å and half at 7.97 Å", "energy_meV_per_magnetic_atom": 0.0}, {"order": "parallel spins", "energy_meV_per_magnetic_atom": 0}, {"order": "spins opposed in 2/3 of the Np–Np pairs at 6.73 Å and 1/3 at 7.97 Å", "energy_meV_per_magnetic_atom": 0.1}]}, "ground_state": {"method": "r²SCAN+U", "program": "dft", "energy_above_hull_meV_per_atom": 122}, "notes_on_the_results": {"notes": ["By their coarse meshes of k-points, the list's energies can be several meV off.", "The lowest orders that were compared lie within 1 meV per magnetic atom of each other, so in this method the crystal would order only below about 10 K, if at all, unless other pairs of spins couple more strongly.", "The magnetic order is undecided, since the lowest states are too close to rank with confidence. One of them has opposed spins and no net moment, and the values are for another.", "This is the lowest state found from seven collinear starts. The list's distances and energies, per Np, are from rougher runs with fewer k-points, on the structure relaxed from parallel spins. With the full k-points, and relaxed only where that promised a gain, the best other state lies within 0.1 meV per Np of it. In the rougher runs, an opposed order at +0.1 meV per Np has a gap in r²SCAN+U that is 0.07 eV wider than parallel spins'. The list leaves out further states, from +0.2 up.", "The electrons with a U may settle in several states, and this is the lowest that a search found in this cell."]}}